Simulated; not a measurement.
{"formula": "ZrMn4Al", "space_group": "F-43m", "property": "surface energy and work function", "of": {"face": "(1 0 0)", "terminations": ["half a plane of Mn, with Al at 0.91 Å beneath it as cut", "half a plane of Mn, with Zr at 0.83 Å beneath it as cut"]}, "method": {"name": "r²SCAN on a slab", "program": "dft", "known_error": "In our r²SCAN tests on four faces of Fe and Ni, work functions were 0.25 to 1.0 eV too low, and Fe's mean surface energy matched measurement; other magnets' are untested."}, "notes": ["The slab was started in the crystal's magnetic order, and no other was tried at the face.", "The surface stress is rough: in our test on one face of a metal, it went from 0.8 to 1.9 N/m with the mesh and the thickness.", "The moments are sizes, for each element's outermost atoms, however deep those lie. Each is within a sphere whose radius is about 0.4 of its atom's shortest bond, so a change in that bond at the face changes the value by that alone.", "The cut leaves half of one plane on each side, and a face that ends in a whole plane can have very different values.", "The cut breaks 19.6 Mn–Al (2.87 to 2.97 Å), 19.6 Zr–Mn (2.94 to 2.95 Å), 15.7 Mn–Mn (2.45 to 2.55 Å) and 7.9 Zr–Al (3.07 Å) bonds per nm², for the two new faces together.", "The slab's two sides differ, so its energy and stress are their means, and any pair of numbers is in the order of the terminations.", "The slab is bare and stoichiometric. A learned potential (PET-OMat) chose its cut and starting positions, from which r²SCAN relaxed it, with its middle held. A reconstruction may have been missed, and no other thickness was tried.", "The remaining notes are on the crystal's structure and ground state.", "r²SCAN can give a metal moments that are too large, or that the real one lacks, and can choose the wrong order."], "caution": "The crystal's structure or ground state is in some doubt; see the notes after the results.", "structure": {"cell": {"a": 7.09}, "sites": [["Zr", "4a", 0, 0, 0], ["Mn", "16e", 0.6235, 0.6235, 0.6235], ["Al", "4c", 0.25, 0.25, 0.25]], "relaxed_in": "r²SCAN", "starting_structure": "a calculated one from the Alexandria database", "slab": {"atoms": 48, "thickness_A": 14.0, "surface_cell": {"a": 5.04, "b": 10.09, "gamma": 90.0}}}, "values": {"mean_surface_energy_J_per_m2": 1.95, "work_function_eV": [3.91, 3.79], "mean_tensile_surface_stress_averaged_over_directions_N_per_m": -0.3, "outer_atoms_move_out_from_slab_middle_A": [{"Mn": 0.03}, {"Mn": 0.03}], "moment_within_spheres_of_topmost_atoms_μB": [{"Mn": 3.83}, {"Mn": 3.6}], "their_moment_within_spheres_in_the_crystal_μB": [{"Mn": 2.87}, {"Mn": 2.87}]}, "ground_state": {"method": "r²SCAN", "program": "dft", "energy_above_hull_meV_per_atom": 82, "magnetic_order": "antiferromagnetic"}, "notes_on_the_results": {"notes": ["Another cut of this face gives 2.03 J/m², as the mean of its two sides.", "Another cut of this face gives 1.95 J/m².", "The remaining notes are on the crystal's structure and ground state.", "In its magnetic order, a distortion strains the crystal by up to 1.3% and shifts atoms by up to 0.04 Å, which is averaged out in the structure that is given."]}, "run_times": {"this_property": ["The learned potential PET-OMat, first guess at the structure, which DFT may not use (12 atoms): 11 s on 4 vCPUs (AMD EPYC).", "The learned potential PET-OMat, screening and relaxations of candidate slabs, 3 runs (at most 96 atoms): from 53 s (1 face) to 1.9 min (7 faces) on 16 vCPUs, summing to 3.8 min.", "r²SCAN relaxation in a fixed cell, 6 runs (spin-polarised, cell with vacuum): from 1.9 min (36 atoms, 48 k-points, 6 steps) to 8.5 min (36 atoms, 48 k-points, 8 steps) on 16 vCPUs, summing to 29 min.", "r²SCAN single point, 11 runs (spin-polarised): from 48 s (12 atoms, 1,210 k-points) to 5.2 min (36 atoms, 88 k-points, cell with vacuum) on 16 vCPUs, summing to 29 min.", "Together these used 17 vCPU-hours.", "These runs were for 6 cuts of its faces together."]}}